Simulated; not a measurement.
{"formula": "K2OsCdH6", "space_group": "P-3m1", "property": "spin–orbit splittings at the band edges", "method": {"name": "r²SCAN with spin–orbit coupling", "program": "dft", "known_error": "In our tests on 11 semiconductors with no atom heavier than tellurium, r²SCAN's split-off energies were typically 5% under the measured ones (in Carrier and Wei, arXiv:cond-mat/0403409), while its gaps are usually too narrow, and its spin splittings have had only one test against measurement (Sakano et al., arXiv:1205.3005)."}, "notes": ["The bands, and so the gap, were made self-consistent with spin–orbit coupling, with no atom moved.", "The crystal has an inversion, which with time reversal keeps every level twofold, so no band's spins are split.", "The remaining notes are on the crystal's structure and ground state.", "The gap in r²SCAN is typically 20 to 30% too narrow, by our tests."], "values": {"r²SCAN_gap_without_the_coupling_eV": 2.36, "r²SCAN_gap_with_the_coupling_eV": 2.27, "valence_top_at": "Γ", "conduction_bottom_at": "L", "valence_spin_splitting_meV": 0, "valence_spin_splitting_coefficient_α_eV_Å": 0, "conduction_spin_splitting_meV": 0, "conduction_spin_splitting_coefficient_α_eV_Å": 0}, "structure": {"cell": {"a": 5.893, "c": 5.222}, "sites": [["K", "2d", "1/3", "2/3", 0.1932], ["Os", "1a", 0, 0, 0], ["Cd", "1b", 0, 0, 0.5], ["H", "6i", 0.1443, 0.8557, 0.8296]], "relaxed_in": "r²SCAN", "starting_structure": "a calculated one from the Alexandria database"}, "ground_state": {"method": "r²SCAN", "program": "dft", "energy_above_hull_meV_per_atom": 6, "magnetic_order": "none"}, "notes_on_the_results": {"notes": ["Without the coupling, neither edge is a threefold level that lies clear of the other bands, so no split-off energy is given."]}, "run_times": {"this_property": ["r²SCAN+SOC single point with band energies (10 atoms, 80 k-points, with a search for the band edges over many further k-points): 7 s on 16 vCPUs (AMD EPYC)."]}}